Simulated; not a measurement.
{"series": "the Si vacancy in a stack of Si₀.₇₅Ge₀.₂₅ on Si(001), by its depth at interface 1, the (001) interface of Si₀.₇₅Ge₀.₂₅ under Si", "what_changes": "its depth, and with it the local bonds and strain, and the potential of any built-in field, which in a glass is an accident of this small cell", "about": "These values are gathered from the members' own records, and the series may have further members that aren't given here. A pair of members is compared in the methods that have both. The methods disagree on it if two put it in opposite orders, each by more than any stated margin, and it's otherwise too close to tell if one is within that margin. Signs are counted likewise. A percentage is null where the mean size is within the margin. Agreement between methods doesn't show that they're right.", "quantities": [{"quantity": "the level +2/+1, in eV over the valence edge of Si₀.₇₅Ge₀.₂₅"}, {"quantity": "the level +1/0, in eV over the valence edge of Si₀.₇₅Ge₀.₂₅"}, {"quantity": "the level 0/−1, in eV over the valence edge of Si₀.₇₅Ge₀.₂₅"}, {"quantity": "the level −1/−2, in eV over the valence edge of Si₀.₇₅Ge₀.₂₅"}, {"quantity": "the formation energy of charge +2, in eV, with atoms exchanged with their elements and the Fermi level at the valence edge of Si₀.₇₅Ge₀.₂₅"}, {"quantity": "the formation energy of charge +1, in eV, with atoms exchanged with their elements and the Fermi level at the valence edge of Si₀.₇₅Ge₀.₂₅"}, {"quantity": "the formation energy of charge 0, in eV, with atoms exchanged with their elements", "methods_and_checks": ["Plane-wave PAW DFT, with waves that fade out about a cutoff of 510 eV and end at 561, the one k-point (¼, ¼, ¼) and 0.01 eV of Gaussian smearing. The meta-GGA r²SCAN and the screened hybrid HSE06 each relaxed all the atoms, at a fixed lattice. Each cell is a periodic stack of 200 to 350 atoms or so, and a charge's images are corrected for in a model of layered dielectrics. Each charge has the lowest form that a search found near that site with the charge kept at the defect. Where a level lies outside the stack's gap, one of its charges is only metastable, and may lie several eV over a form that gives its carrier to the bands. A layer's band edges are calculated apart, in the same functional on a k-mesh, and lined up by the potential at its inner atoms. They are the bulk material's, and lack a thin layer's confinement, though a monolayer's are those of the lone sheet. A crystal's have r²SCAN's shift from spin–orbit coupling, which nothing else has, and a glass's lie in the tails of its bands. Against 10 measured levels of dangling bonds at Si and SiC under SiO₂, HSE06 was 0.58 eV off on average (28% of the gap). That failed our check, as it did no better between like cases than predicting no change. On Si its +1/0 levels were on average 0.31 eV too low (28%), and its 0/−1 levels 0.13 eV too high (12%). On SiC those of a C adatom over a second-layer C, which may not be the measured centre, were 2.01 eV too high (62%). Against 46 measured levels of main-group defects in bulk crystals, placed in the middle of such stacks' channels, HSE06 gave a value for 43, and was 0.13 eV off on average (7% of the gap). That missed our marks, but beat predicting no change between like cases. Against 24 measured levels of transition metals placed likewise, HSE06 was 0.18 eV off on average (13% of the gap). That passed our check. Against 7 measured valence offsets of heterojunctions, HSE06 was 0.12 eV off on average (23% of their size). That missed our marks, but beat predicting no change between like cases. HSE06's isotropic hyperfine couplings were a median of 22% from 9 measured ones. That missed our marks, but beat predicting no change between like cases."], "members": [{"member": "7.6 Å into the Si₀.₇₅Ge₀.₂₅ from interface 1, the (001) interface of Si₀.₇₅Ge₀.₂₅ under Si (at Si66, which was bonded to three Si and one Ge)", "HSE06": 3.73, "r²SCAN": 3.56}, {"member": "4.8 Å into the Si₀.₇₅Ge₀.₂₅ from interface 1, the (001) interface of Si₀.₇₅Ge₀.₂₅ under Si (at Si81, which was bonded to four Si)", "note": "In HSE06's charge +2 and +1 every held start rebonded, so that the defect left the site at which it was made, or spread into the glass. A level to a charge that stayed includes that rearrangement, which needn't be undone when the carrier returns. In r²SCAN charge −1 lies 0.31 eV lower, by its relaxation alone, once the defect has moved to a site nearby, which isn't counted here.", "HSE06": 3.77, "r²SCAN": 3.62}, {"member": "3.4 Å into the Si₀.₇₅Ge₀.₂₅ from interface 1, the (001) interface of Si₀.₇₅Ge₀.₂₅ under Si (at Si97, which was bonded to four Si)", "note": "In r²SCAN charge 0 lies 0.53 eV lower, by its relaxation alone, once the defect has moved to a site nearby, which isn't counted here. In r²SCAN charge −1 lies 0.64 eV lower, by its relaxation alone, once the defect has moved to a site nearby, which isn't counted here. ", "HSE06": 3.88, "r²SCAN": 3.71}, {"member": "2.1 Å into the Si₀.₇₅Ge₀.₂₅ from interface 1, the (001) interface of Si₀.₇₅Ge₀.₂₅ under Si (at Si102, which was bonded to four Si)", "note": "In r²SCAN charge +2 lies 0.21 eV lower, by its relaxation alone, once the defect has moved to a site nearby, which isn't counted here. In r²SCAN charge +1 lies 0.19 eV lower, by its relaxation alone, once the defect has moved to a site nearby, which isn't counted here. In r²SCAN charge 0 lies 0.60 eV lower, by its relaxation alone, once the defect has moved to a site nearby, which isn't counted here.", "HSE06": 3.96, "r²SCAN": 3.78}, {"member": "0.7 Å into the Si₀.₇₅Ge₀.₂₅ from interface 1, the (001) interface of Si₀.₇₅Ge₀.₂₅ under Si (at Si117, which was bonded to three Si and one Ge)", "HSE06": 3.81, "r²SCAN": 3.64}, {"member": "0.7 Å into the Si from interface 1, the (001) interface of Si₀.₇₅Ge₀.₂₅ under Si (at Si125, which was bonded to four Si)", "note": "In r²SCAN charge +2 lies 0.33 eV lower, by its relaxation alone, once the defect has moved to a site nearby, which isn't counted here. In r²SCAN charge +1 lies 0.31 eV lower, by its relaxation alone, once the defect has moved to a site nearby, which isn't counted here. In r²SCAN charge 0 lies 0.33 eV lower, by its relaxation alone, once the defect has moved to a site nearby, which isn't counted here. In r²SCAN charge −1 lies 0.25 eV lower, by its relaxation alone, once the defect has moved to a site nearby, which isn't counted here.", "HSE06": 4.13, "r²SCAN": 3.92}, {"member": "2.0 Å into the Si from interface 1, the (001) interface of Si₀.₇₅Ge₀.₂₅ under Si (at Si140, which was bonded to four Si)", "note": "In r²SCAN charge +2 lies 0.33 eV lower, by its relaxation alone, once the defect has moved to a site nearby, which isn't counted here. In r²SCAN charge +1 lies 0.28 eV lower, by its relaxation alone, once the defect has moved to a site nearby, which isn't counted here. In r²SCAN charge 0 lies 0.21 eV lower, by its relaxation alone, once the defect has moved to a site nearby, which isn't counted here. In r²SCAN charge −1 lies 0.15 eV lower, by its relaxation alone, once the defect has moved to a site nearby, which isn't counted here.", "HSE06": 4.1, "r²SCAN": 3.91}, {"member": "3.4 Å into the Si from interface 1, the (001) interface of Si₀.₇₅Ge₀.₂₅ under Si (at Si145, which was bonded to four Si)", "note": "In r²SCAN charge 0 lies 0.11 eV lower, by its relaxation alone, once the defect has moved to a site nearby, which isn't counted here.", "HSE06": 4.24, "r²SCAN": 4.02}, {"member": "4.8 Å into the Si from interface 1, the (001) interface of Si₀.₇₅Ge₀.₂₅ under Si (at Si155, which was bonded to four Si)", "HSE06": 4.2, "r²SCAN": 3.99}, {"member": "7.5 Å into the Si from interface 1, the (001) interface of Si₀.₇₅Ge₀.₂₅ under Si (at Si180, which was bonded to four Si)", "HSE06": 4.22, "r²SCAN": 4.01}], "agreement": {"margin": 0.05, "all methods": {"on_each_member's_sign": {"agree": 10, "disagree": 0}, "on_each_pair's_order": {"agree": 39, "disagree": 0, "too_close_to_tell": 6}}, "r²SCAN against HSE06": {"on_each_member's_sign": {"agree": 10, "disagree": 0}, "on_each_pair's_order": {"agree": 39, "disagree": 0, "too_close_to_tell": 6}, "mean_difference": -0.188, "mean_absolute_difference_as_percent_of_the_mean_size": 4.7, "mean_absolute_difference_in_changes_between_members_as_percent_of_their_mean_size": 11.7}}}, {"quantity": "the formation energy of charge −1, in eV, with atoms exchanged with their elements and the Fermi level at the valence edge of Si₀.₇₅Ge₀.₂₅"}, {"quantity": "the formation energy of charge −2, in eV, with atoms exchanged with their elements and the Fermi level at the valence edge of Si₀.₇₅Ge₀.₂₅"}, {"quantity": "the level 0/−2, in eV over the valence edge of Si₀.₇₅Ge₀.₂₅"}]}